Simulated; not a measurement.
{"formula": "Rb2Si4O9", "space_group": "P6_3/m", "property": "band gap", "method": {"name": "HSE06, without phonons or spin–orbit coupling, but for the values that name the coupling", "program": "dft"}, "caution": "The crystal's structure or ground state is in some doubt; see the notes after the results.", "values": {"band_gap_eV": 6.66, "gap_type": "indirect", "valence_top_at": "M", "conduction_bottom_at": "Γ", "least_direct_gap_eV": 7.03, "least_direct_gap_at": "Γ", "band_gap_with_spin_orbit_eV": 6.66}, "structure": {"cell": {"a": 6.741, "c": 9.555}, "sites": [["Rb", "4f", "1/3", "2/3", 0.0591], ["Si", "2b", 0, 0, 0], ["Si", "6h", 0.3671, 0.1406, 0.25], ["O", "6h", 0.5009, 0.4232, 0.25], ["O", "12i", 0.0376, 0.8038, 0.6065]], "relaxed_in": "r²SCAN", "starting_structure": "a calculated one from the Materials Cloud three-dimensional crystals database, as copied in the data set Massive Atomic Diversity"}, "ground_state": {"method": "r²SCAN", "program": "dft", "energy_above_hull_meV_per_atom": 6, "band_gap_eV": 5.6, "magnetic_order": "none"}, "notes_on_the_results": {"notes": ["Spin–orbit coupling doesn't change the gap in r²SCAN on this structure, and so is taken not to change HSE06's.", "The remaining notes are on the crystal's structure and ground state.", "The crystal lies 6 meV per atom above another structure of this formula, one built by analogy with a form of K₂Si₄O₉, in space group P-1."], "on_the_method": {"known_error": "In our tests on 19 crystals other than halides to which it gave over 6 eV, HSE06 missed the measured gap, mostly an edge of absorption, by 0.65 eV on average, and was usually too narrow."}}, "run_times": {"this_property": ["HSE06 single point with band energies (30 atoms, 18 k-points, bands at 2 k-points): 17 s on 16 vCPUs (AMD EPYC).", "r²SCAN+SOC single point with band energies (30 atoms, 48 k-points, with a search for the band edges over many further k-points): 20 s on 16 vCPUs (AMD EPYC).", "Together these used 9.9 vCPU-minutes.", "Of these, the runs added for a study of the band edges with spin–orbit coupling (methods run: r²SCAN+SOC) used 5.3 vCPU-minutes.", "A calculation may also rest on runs that weren't added for it."]}}